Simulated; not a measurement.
{"formula": "AlN", "space_group": "P6_3mc", "property": "point defect", "of": {"defect": "Sn on Al's site"}, "method": {"name": "r²SCAN supercell at one k-point, searched from several starting structures in PBEsol, corrected for its size, and set against HSE06's band edges, with the energies of the states that are stable or nearly so from a larger supercell of 156 atoms", "program": "VASP 6.6.1, with our DFT code for the band edges and the permittivity, and pydefect 0.10.1 for the correction", "known_error": "Twenty donors' levels were 0.15 eV from measured ones on average, but the seven deeper than 0.1 eV were 0.4 off and the worst 1.4; formation energies were 0.5 eV off for Schottky and Frenkel pairs, nearly all in halides, and a like calculation of neutral oxygen vacancies was 0.8 eV off; those tests had no larger supercell."}, "notes": ["Charges from +1 to −3 were calculated, in a supercell of 64 atoms whose images lie 9.6 Å apart. There, at one mean-value k-point, away from Γ, VASP relaxed 19 defect structures with PBEsol, and then, with r²SCAN, the best at each charge that the defect held. A relaxation stops, often at its first step in the second functional, once it is predicted to gain under 4 meV more in the first or 8 meV in the second, and that gain is counted. One that runs out of steps may have up to 50 meV left. The size correction (after Kumagai and Oba) uses a static permittivity of 7.7 to 9.1 by axis.", "The remaining notes are on the crystal's structure and ground state.", "The gap in r²SCAN is typically 20 to 30% too narrow, by our tests."], "caution": "Some of these results are doubtful; see the notes after them.", "values": {"host_band_gap_eV": 5.6, "stable_charges": [1, -1], "transition_levels": [{"charges": "+1/-1", "above_valence_band_eV": 4.58, "below_conduction_band_eV": 1.02}], "formation_energy_with_fermi_level_at_valence_band_top_eV": {"+1": -0.68, "0": 4.05, "-1": 8.49, "-2": 14.45, "-3": 20.59}, "formation_energy_with_fermi_level_in_mid_gap_eV": 2.12, "growth_for_these_energies": {"favours_the_defect": "most", "chemical_potentials_from_elements_at_0_K_eV": {"Sn": 0.0, "Al": -2.23}, "in_equilibrium_with": ["N₂ gas at 1000 K and 1 bar", "elemental Sn"]}, "capture_of_a_carrier": {"charge_before": -1, "captures": "hole", "zero_phonon_line_eV": 4.44, "relaxation_energy_eV": 1.09, "mean_phonon_energy_meV": 63, "huang_rhys_factor": 17.4, "classical_barrier_to_nonradiative_capture_eV": 2.57, "emission_peak_if_radiative_eV": 3.35, "emission_width_at_300_K_eV": 0.67}}, "structure": {"cell": {"a": 3.107, "c": 4.979}, "sites": [["Al", "2b", "1/3", "2/3", 0], ["N", "2b", "1/3", "2/3", 0.3816]], "relaxed_in": "r²SCAN", "starting_structure": "a measured one from the Crystallography Open Database"}, "ground_state": {"method": "r²SCAN", "program": "our DFT code", "energy_above_hull_meV_per_atom": 0, "magnetic_order": "none"}, "notes_on_the_results": {"notes": ["Aligned by the mean electrostatic potential, HSE06's valence-band top lies 0.67 eV below r²SCAN's, and its conduction-band bottom 0.02 eV above r²SCAN's, whose gap is 4.91 eV with the supercell's settings. Unless it is said below, a deep level stays put while those edges move, so its depth changes by that edge's shift.", "With r²SCAN, VASP also relaxed the states that are stable or nearly so in a larger supercell, of 156 atoms whose images lie 12.3 Å apart, and corrected them likewise. That changed their energies by −0.05 eV at +1, −0.04 eV at 0, +0.08 eV at −1 and +0.08 eV at −2. The results include those changes, while the structures, the relaxation that follows a capture and any other state's energy are the first cell's. Counting from the valence-band top, the first cell alone gave (+1/−1) at 4.52 eV.", "The level (+1/−1) takes more than one electron at once (negative U), and there the charge 0 lies 0.15 eV higher.", "At a charge of +1, it has 4 N at 2.04 Å, where Al had 4 N at 1.89 Å. At a charge of −1, it has 3 N at 2.15 Å, where Al had 4 N at 1.89 Å (of which 1 N is now 2.72 Å away), and one N atom has moved 0.9 Å away from the defect's site.", "At a charge of −1 the defect can capture a hole from the valence-band top, which frees 4.44 eV. The atoms then move, by 2.5 amu^½ Å in mass-weighted distance, and give 1.09 eV to phonons, so the emission peaks at 3.35 eV. Of that relaxation, 0.24 eV is the correction for the cell's size, mostly for the ions' polarisation beyond it. The motion and its forces are only those within the cell. By the forces that set off that motion, the phonons' mean energy is 63 meV, and so the Huang–Rhys factor is 17. That makes the band 0.61 eV wide at half its height in the cold, and 0.67 eV at 300 K. The two states' parabolas cross 2.6 eV up, which is the classical barrier to capture without light. Any error in HSE06's gap passes into these energies. This capture is at the level (0/−1), 4.44 eV above the valence-band top and 1.16 eV below the conduction-band bottom. That isn't among the levels above, since the state at a charge of 0 misses being stable by 0.15 eV where it comes nearest. In that state, with one unpaired electron and 88% of the atoms' spin on one Sn and four N, it has 4 N at 2.12 to 2.22 Å, where Al had 4 N at 1.89 Å. Stiff modes rule the phonons' mean energy, so the Huang–Rhys factor is a lower bound. In our tests in GaN, this method's emission peaks were 0.15 to 0.9 eV too low.", "N₂ is taken as no richer than at 1000 K and 1 bar, and all else is at 0 K. With the Fermi level less than 0.68 eV above the valence-band top its energy is below zero, so it would form until it had pushed the Fermi level back.", "Only the nearest neighbours are listed, so longer bonds may be left out. HSE06 often makes so wide a gap too narrow, by a few tenths of an eV or, in the widest, by over 2 eV, so levels may lie further from one edge or both than is given, and one just inside the true gap may be missed. The edges' error also passes into the formation energies of charged states, and of those with a shallow or localised carrier.", "The functionals r²SCAN, HSE06 and DD-RSH-CAM agree that this defect can turn positive (a donor level) or negative (an acceptor level), and that it is stable at a charge of +1 and −1. A level counts here however deep it is, and needn't dope the crystal. The one level that can be compared is (+1/−1): r²SCAN, HSE06 and DD-RSH-CAM put it 82%, 81% and 81% of the way up their gaps, and differ by 1% of the gap. These results aren't independent: each hybrid starts from r²SCAN's structures and spins and tries no other charge, and r²SCAN takes HSE06's band edges.", "Across a series of dopants on Al's site in this crystal, r²SCAN, HSE06 and DD-RSH-CAM mostly agree on the trend of the levels that all three give as values. Among 11 dopants, 52 pairs of those levels have the same charges and lie at least 5% of the gap apart in some functional, and all three put 49 of these pairs in the same order. That leaves out any level that one of them doesn't settle, on which they may agree less. On whether a dopant can turn positive, negative, both or neither anywhere in the gap, they agree for 10 of the 13 whose stable charges all three give.", "The remaining notes are on the crystal's structure and ground state.", "Only estimates put some other structures of this formula higher, so one may still be lower. They rest partly on a stored DFT result in our DFT code's r²SCAN, and partly on structures that a learned potential relaxed, and DFT didn't."]}, "run_times": {"this_property": ["Our DFT code, r²SCAN single point (4 atoms, 320 k-points): 4 s on 4 vCPUs (AMD EPYC).", "Our DFT code, HSE06 single point (4 atoms, 144 k-points): 3 s on 16 vCPUs (AMD EPYC).", "Our DFT code, r²SCAN single point with band energies (4 atoms, 600 k-points, bands at 4 k-points): 4 s on 4 vCPUs (AMD EPYC).", "Our DFT code, r²SCAN DFPT Γ-point phonons, permittivity and Born charges with their ground state (4 atoms, 320 k-points, further k-points of its own for the field's response): 8 s on 4 vCPUs (Intel Xeon).", "pydefect, finite-size charge corrections, 24 runs: 1 to 3 s each on 4 vCPUs, summing to 51 s.", "Its runs, timed or not, include those on the perfect crystal, and any on an element, but not those behind its hull of competing phases."]}}